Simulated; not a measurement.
{"formula": "IrSbSe", "space_group": "P2_13", "property": "dielectric response", "method": {"name": "r²SCAN perturbation theory, at 0 K", "program": "dft", "known_error": "In our tests against measurements, in r²SCAN, electronic permittivities over 5, in transition metals' compounds, were typically 16% too high (12 crystals), and static ones from 20 to 40 were 16% off (20, mostly measured at room temperature)."}, "notes": ["In our tests on crystals that have gaps under 1.5 eV and no Pb or Bi, the electronic permittivity was up to 40% off.", "The indices and the reflectance, at normal incidence, hold well below the gap and above the vibrations, and the polarisability is by Clausius and Mossotti's relation.", "Tensors have x along a and y in the plane of a and b, and a Born tensor is that of the atom at its site's listed position, with a row for each direction of the field.", "The listed frequencies are harmonic, at Γ and transverse, with each degenerate set given once. Stability away from Γ wasn't calculated.", "The static permittivity is for a cell that keeps its shape, so it leaves out any part from a piezoelectric strain.", "The values leave out spin–orbit coupling.", "The remaining notes are on the crystal's structure and ground state.", "The gap in r²SCAN is typically 20 to 30% too narrow, by our tests."], "caution": "Some of these results are doubtful; see the notes after them.", "values": {"static_permittivity": 20.4, "electronic_permittivity": 15.9, "ionic_permittivity": 4.51, "refractive_index": 3.99, "principal_refractive_indices": [3.987, 3.987, 3.987], "birefringence": 0.0, "reflectance_below_the_gap": 0.359, "electronic_polarisability_Å3_per_formula_unit": 12.0, "static_permittivity_tensor": [[20.4, 0, 0], [0, 20.4, 0], [0, 0, 20.4]], "electronic_permittivity_tensor": [[15.9, 0, 0], [0, 15.9, 0], [0, 0, 15.9]], "born_charges_e": [{"site": "Ir", "mean": -3.89, "tensor": [[-3.89, -0.55, -0.86], [-0.86, -3.89, -0.55], [-0.55, -0.86, -3.89]]}, {"site": "Sb", "mean": 3.63, "tensor": [[3.63, 0.27, 0.08], [0.08, 3.63, 0.27], [0.27, 0.08, 3.63]]}, {"site": "Se", "mean": 0.26, "tensor": [[0.26, -0.05, 0.52], [0.52, 0.26, -0.05], [-0.05, 0.52, 0.26]]}], "infrared_active_frequencies_cm-1": [104, 151, 159, 191, 208, 216, 221, 238], "permittivity_that_each_adds": [0.56, 0.18, 0.92, 1.01, 0.03, 0.03, 1.74, 0.05], "other_optical_frequencies_cm-1": [104, 114, 159, 182, 213, 217], "highest_polar_longitudinal_frequency_cm-1": 239}, "structure": {"cell": {"a": 6.229}, "sites": [["Ir", "4a", 0.254, 0.254, 0.254], ["Sb", "4a", 0.626, 0.626, 0.626], ["Se", "4a", 0.8703, 0.8703, 0.8703]], "relaxed_in": "r²SCAN", "starting_structure": "a calculated one from the Materials Project"}, "ground_state": {"method": "r²SCAN", "program": "dft", "energy_above_hull_meV_per_atom": 0, "magnetic_order": "none"}, "notes_on_the_results": {"notes": ["The k-mesh may be coarse for the vibrations. It wasn't refined further, since a small error in their forces would change the static permittivity by under 4%.", "Of the 4.51 that the ions add to the mean permittivity, 1.74 comes from the vibration at 221 cm⁻¹ (kinetic energy 35% Ir, 35% Se and 30% Sb), 1.01 from that at 191 cm⁻¹ (56% Se and 36% Sb) and 0.92 from that at 159 cm⁻¹ (62% Sb and 29% Ir). The lowest vibration that adds 0.1 or more is at 104 cm⁻¹ (54% Ir, 30% Sb and 16% Se), and adds 0.56. The polar vibrations' mean frequency, weighted by what each adds and taken over inverse squares, is 168 cm⁻¹.", "The lowest optical vibration's kinetic energy is 42% Sb, 42% Ir and 16% Se, and the highest one's 63% Se and 30% Sb."]}, "run_times": {"this_property": ["r²SCAN DFPT Γ-point phonons, permittivity and Born charges with their ground state (12 atoms, 54 k-points, 54-point k-mesh for the density and further k-points of its own for the field's response): 41 s on 16 vCPUs (AMD EPYC)."]}}